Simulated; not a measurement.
{"formula": "RbNaSiF6", "space_group": "P312", "property": "orbital make-up of the electronic states", "method": {"name": "r²SCAN, with Löwdin's projections of the states", "program": "our DFT code", "known_error": "In our tests on 61 crystals, our DFT code and VASP agreed within 0.05 eV on a centre and 1 point on a share nine times in ten, but another choice of orbitals often changes a share by 10 to 60% of itself, and typically moves a centre by 0.1 eV, or by 0.3 for an early metal's d and 0.7 for a metal's p."}, "notes": ["Our DFT code projects the states on free atoms' orbitals, made orthogonal by Löwdin's method, and our own script averages over energy, so counts and shares are approximate.", "A shell's centre is the mean energy of the middle 80% of its filled states, over all its element's atoms, and its marks are the means around their 10% and 90% points. Its count includes its share of the bonds, so a formally empty shell has one too.", "What a shell has below the lowest energy that is counted, as in the 2s bands of N, O and F, is left out, so its count can be short.", "Energies are from the valence-band top, and states are counted down to −12 eV, or −17 for Rb 4p. A shell may have gaps between its marks, so its centre is a mean and needn't be a level. Weight in a distant band can pull a mark far out, and the centre too.", "The shares of the highest filled and the lowest empty state are means over any states that are degenerate with them. Those within 0.3 eV can differ, since a flatter band nearby can outweigh that state.", "These states are calculated without spin–orbit coupling, which would split Rb 4p.", "The remaining notes are on the crystal's structure and ground state.", "The gap of a halide in r²SCAN is typically 25 to 35% too narrow, by our tests."], "caution": "Some of these results are doubtful; see the notes after them.", "structure": {"cell": {"a": 5.483, "c": 5.667}, "sites": [["Rb", "1a", 0, 0, 0], ["Na", "1d", "1/3", "2/3", 0.5], ["Si", "1f", "2/3", "1/3", 0.5], ["F", "6l", 0.4169, 0.0764, 0.6724]], "relaxed_in": "r²SCAN", "starting_structure": "a calculated one from the Alexandria database"}, "values": {"filled_shells": {"Rb 4p": {"electrons_per_atom": 6.0, "centre_eV": -6.4, "lower_mark_eV": -6.6, "upper_mark_eV": -5.7}, "Si 3p": {"electrons_per_atom": 0.6, "centre_eV": -3.7, "lower_mark_eV": -3.8, "upper_mark_eV": -3.2}, "F 2p": {"electrons_per_atom": 5.7, "centre_eV": -1.62, "lower_mark_eV": -4.0, "upper_mark_eV": -0.1}}, "shares_within_0.3_eV_of_the_valence_band_top_percent": {"F 2p": 99, "the rest": 1}, "shares_within_0.3_eV_of_the_conduction_band_bottom_percent": {"F 2p": 1, "the rest": 99}, "shares_of_the_highest_filled_state_percent": {"F 2p": 100}, "shares_of_the_lowest_empty_state_percent": {"the rest": 100}}, "ground_state": {"method": "r²SCAN", "program": "our DFT code", "energy_above_hull_meV_per_atom": 27, "magnetic_order": "none"}, "notes_on_the_results": {"notes": ["The highest energy at which Rb 4p holds most of the states is −6.33 eV, and the next band begins 0.45 eV above that.", "The rest of the states lies in shells that aren't named, such as most elements' outer s, or in no orbital, as between the atoms. At the conduction-band bottom it is so large that the named shells are a poor description. Most metals' empty p shells aren't projected on, so their neighbours' counts and shares take in part of that weight."]}, "run_times": {"this_property": ["Our DFT code, r²SCAN single point with density of states (9 atoms, 180 k-points, 1,440-point k-mesh for the density of states): 11 s on 16 vCPUs (Intel Xeon)."]}}